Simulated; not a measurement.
{"formula": "LaN", "space_group": "P6_3mc", "property": "relaxed structure and formation energy", "method": {"name": "r²SCAN", "program": "dft", "known_error": "On compounds other than oxides and halides in our tests, it missed measured formation enthalpies by 0.06 eV per atom and volumes by 1.6% on average. Its competing phases and elements may have used any of our builds. Put on one zero, their energies agreed within 0.13 meV per atom in nine of ten, but about one magnetic run in fifty ended in another state."}, "notes": ["The hull is built from a list of measured and predicted phases of these elements, in the same method. Most of those were relaxed by a learned potential and then loosely by DFT, which in a few left the potential's cell as it was.", "The formation energy is relative to double hcp La and N₂ molecules.", "The relaxed crystal is itself among the listed phases, one from the Materials Project.", "The gap in r²SCAN is typically 20 to 30% too narrow, by our tests."], "caution": "Some of these results are doubtful; see the notes after them.", "structure": {"cell": {"a": 4.157, "c": 5.857}, "sites": [["La", "2b", "1/3", "2/3", 0], ["N", "2b", "1/3", "2/3", 0.4207]], "relaxed_in": "r²SCAN", "before_relaxation": {"source": "a calculated one from the Alexandria database", "space_group": "P6_3mc", "cell": {"a": 4.128, "c": 5.981}, "sites": [["La", "2b", "1/3", "2/3", 0], ["N", "2b", "1/3", "2/3", 0.4115]]}}, "values": {"formation_energy_eV_per_atom": -1.505, "energy_above_hull_meV_per_atom": 26, "cohesive_energy_eV_per_atom": 5.86, "band_gap_eV": 1.45, "gap_is_direct": false, "least_direct_gap_eV": 1.75, "density_g_per_cm3": 5.79, "volume_Å3_per_atom": 21.92, "magnetic_order": "none", "dimensions_of_bonding": 3, "is_polar": true, "nearest_neighbours_Å": {"La–N": 2.44}, "neighbours": {"La": "5 N (3 at 2.44, 1 at 2.46 and 1 at 3.39 Å) and 6 La at 3.79 Å [distorted LaN₅ trigonal bipyramid]", "N": "5 La (3 at 2.44, 1 at 2.46 and 1 at 3.39 Å)"}, "lowest_mixture_of_other_formulas": [{"formula": "La6N5", "space_group": "C2/m", "share_of_atoms": 0.786, "formation_energy_eV_per_atom": -1.408, "structure_is_from": "Alexandria"}, {"formula": "LaN2", "space_group": "C2/c", "share_of_atoms": 0.214, "formation_energy_eV_per_atom": -1.047, "structure_is_from": "OQMD"}], "energy_above_that_mixture_meV_per_atom": -174}, "measured": ["Measured on LaN (Fm-3m): cohesive energy 1205 kJ/mol, or 6.244 eV per atom (heats of formation).", "Measured on LaN (Fm-3m): cohesive energy 6.26 eV per atom.", "Measured on LaN (Fm-3m): cohesive energy 1205 kJ/mol (heats of formation).", "Measured on LaN (cubic, Fm-3m): density 6.73 g/cm³ (298 K).", "Measured on LaN (phase not stated): density 6.85 g/cm³ (theoretical density, cubic).", "Measured on LaN (Fm-3m): density 6.9 g/cm³ (X-ray density).", "Measured on LaN (Fm-3m): formation enthalpy -72 kcal/mol, or -1.56 eV/atom (298 K).", "Measured on LaN (Fm-3m): formation enthalpy -71.5 kcal/mol (298 K).", "Measured on LaN (NaCl type, Fm-3m): formation enthalpy -72 kcal/mol.", "Measured on LaN (Fm-3m): volume 18.30 Å³/atom (diffraction).", "Measured on LaN (Fm-3m): volume 18.50 Å³/atom (diffraction)."], "notes_on_the_results": {"notes": ["DFT reaches this structure both by itself and after a learned potential has taken the relaxation's first steps. No distortion of lower symmetry was looked for, except any that an order of spins or orbitals brings, so the crystal may be unstable against one.", "Through its 5 N, La shares edges with 6 La, and corners with 8 La (La–N–La 116 to 180°).", "The crystal lies 26 meV per atom above another structure of this formula, one from our own calculations in space group I4mm. That structure has a formation energy of −1.531 eV per atom and 18.8 Å³ per atom, and is listed with 2 atoms in its primitive cell. On its own mesh of k-points, that structure's gap is 0.2 eV in r²SCAN (a full calculation, which looks between those k-points, may find it up to 1 eV narrower, or closed).", "Another structure of this formula, a measured one (COD 1537959) in space group Fm-3m, lies 15 meV per atom below the crystal.", "No moments survive from a start with parallel spins.", "The band gap is indirect, from K to Γ. The least direct gap lies at K."]}, "run_times": {"relaxation_and_ground_state": ["The learned potential PET-MAD, first guess at the structure, which DFT may not use (4 atoms): 15 s on 4 vCPUs (AMD EPYC).", "r²SCAN single point, 3 runs (4 atoms): from 6 s (135 k-points, spin-polarised) to 7 s (567 k-points) on 4 vCPUs (AMD EPYC), summing to 20 s.", "r²SCAN relaxation, 3 runs (4 atoms): from 7 s (144 k-points, 2 steps) to 8 s (135 k-points, 7 steps) on 4 vCPUs (AMD EPYC), summing to 22 s.", "r²SCAN single point with band energies, 2 runs (4 atoms, 144 k-points): 5 s (bands at 13 k-points) and 7 s (bands at 75 k-points) on 4 vCPUs (AMD EPYC).", "Together these used 4.6 vCPU-minutes."]}}